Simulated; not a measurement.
{"formula": "Sc3PtGa2AlGe2", "space_group": "Amm2", "property": "Bader charges", "method": {"name": "r²SCAN, with Bader's analysis of the density", "program": "our DFT code", "known_error": "In our tests on over 100 crystals, our DFT code's and VASP's mean charges of an element differed by 0.01 e in the median, and by about 0.3 e at most, in perchlorates, where our DFT code's match a calculation with all the electrons."}, "notes": ["A Bader charge is not an oxidation state: in a salt it's usually smaller, and in an alloy it also counts how the atoms share the space.", "Our own script averages the atoms' charges, and gives any maximum of the density on a bond between two like atoms of a non-metal or metalloid to those atoms.", "Electrons between the atoms, as in an electride, count as an atom's unless the density has a maximum there.", "The values leave out spin–orbit coupling."], "values": {"mean_charges_e": {"Sc": 1.51, "Pt": -2.53, "Ga": -0.02, "Al": 1.7, "Ge": -1.83}, "mean_basin_volumes_Å3": {"Sc": 11.6, "Pt": 28.0, "Ga": 16.6, "Al": 8.0, "Ge": 26.4}}, "structure": {"cell": {"a": 4.053, "b": 11.71, "c": 6.615}, "sites": [["Sc", "2a", 0, 0, 0], ["Sc", "4d", 0, 0.2091, 0.3799], ["Pt", "2a", 0, 0, 0.5795], ["Ga", "4e", 0.5, 0.1233, 0.7025], ["Al", "2b", 0.5, 0, 0.3482], ["Ge", "4e", 0.5, 0.1636, 0.0873]], "relaxed_in": "r²SCAN", "starting_structure": "a calculated one from the Open Quantum Materials Database"}, "ground_state": {"method": "r²SCAN", "program": "our DFT code", "energy_above_hull_meV_per_atom": 10, "magnetic_order": "none"}, "run_times": {"this_property": ["Our DFT code, r²SCAN single point with Bader charges (9 atoms, 540 k-points): 45 s on 4 vCPUs (AMD EPYC)."]}}